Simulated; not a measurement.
{"material": "amorphous Si₉₂H₈ at 2.391 g/cm³", "nominal_atomic_percent": {"H": 8.0, "Si": 92.0}, "how_its_cells_were_made": "Learned potentials (NEPs) cooled 6 melts of about 105 atoms (starting temperature 2000 to 2200 K) at 4.3 to 310 K/ps, at the stated density. Of several coolings of each, the amorphous one of lowest energy was annealed by the learned potential PET-MAD. The amorphous ones were 6 from NEP89. VASP, in r²SCAN+rVV10 without spin, then relaxed each glass's atoms at 0 K. Springs hindered gas molecules from forming while it was hot. The density is an input. So fast a quench leaves far more dangling bonds than a real film has, and the composition may really crystallise or unmix.", "cells": 6, "density": {"method": "It's an input.", "g_per_cm3": 2.39}, "pressure": {"method": "The static pressure at that density, in r²SCAN+rVV10 by our DFT code.", "known_error": "It was within 1.5 GPa of VASP's in 19 films. It depends on the quench, and isn't a prediction of a deposited film's stress.", "gpa": 4.3}, "thermal_conductivity": {"method": "Calculated by the harmonic theory of Allen and Feldman, in r²SCAN+rVV10 without spin, by our plane-wave PAW DFT code. That relaxed each cell's atoms again at its volume, to 0.003 eV/Å, and found its force constants by perturbation theory, at 500 eV and the k-point (¼, ¼, ¼). They were interpolated to 4×4×4 wavevectors, with the long-ranged forces of the Born charges. Those forces are left out in cells 1, 3 and 6, where the filled and empty levels at that k-point, which may be a defect's, lie within 0.5 eV, and the levels there are smeared by 0.05 eV. A mode's diffusivity sums its couplings to the others by the heat flux, and we gave that sum's delta function a Gaussian's standard deviation of 1.1 to 1.2 meV, which is four spacings of the lower half of the modes. The modes have Bose–Einstein statistics, and the structure is frozen at every temperature. Anharmonicity, the long free paths of sound waves, any electrons' heat and a film's interfaces are left out.", "known_error": "It failed its check, and can read far too low. For 17 films of silicon nitride, silicon and carbon at room temperature, it gave a median 0.7 of the measured value, and 0.4 to 1.0 for eight in ten. It told them apart no better than one constant does. Hydrogenated silicon came out at a third of the measured value, and a bulk diamond-like carbon at under a tenth. Three carbon films read 0.8 to 1.5 at room temperature, and 0.4 to 0.9 at 100 K.", "numerical_tests": "In tests on ten networks' cells, more k-points moved the value at 300 K by 1% or less, and the Born charges' forces by up to 3%. Twice the atoms raised silicon's by 11%. VASP's force constants, with our own sum, agreed within about 1% in one cell.", "cautions": ["Some of these results are doubtful; see the notes after them."], "at_300_k_w_per_m_k": 0.722, "its_standard_error_over_the_cells": 0.005, "by_cell_at_300_k_w_per_m_k": {"1": 0.731, "2": 0.731, "3": 0.709, "4": 0.706, "5": 0.715, "6": 0.737}, "thermal_diffusivity_at_300_k_mm2_per_s": 0.41, "by_temperature_w_per_m_k": {"100 K": 0.431, "150 K": 0.565, "200 K": 0.644, "250 K": 0.691, "300 K": 0.722, "400 K": 0.755, "500 K": 0.772, "600 K": 0.782}, "notes_on_the_results": {"cautions": ["In cells 4 and 5, halving or doubling the Gaussian changes the value at 300 K by 10 to 11%.", "In every cell, halving or doubling the Gaussian changes the value at 100 K by 12 to 16%."]}}, "minimum_thermal_conductivity": {"method": "Cahill and Pohl's formula, for comparison, with the speeds of sound from Voigt's averages of VASP's r²SCAN+rVV10 elastic constants. For those a learned potential proposed how the ions follow a strain.", "known_error": "For 17 films, the value at 300 K was a median 0.75 of the measured one, and 0.55 to 1.5 for eight in ten. It told them apart no better than one constant does.", "longitudinal_and_transverse_speeds_km_per_s": [7.76, 4.36], "at_300_k_w_per_m_k": 1.1, "at_high_temperature_w_per_m_k": 1.3}, "thermodynamics": {"method": "Our harmonic sums over the same r²SCAN+rVV10 modes of our DFT code, at constant volume.", "known_error": "They weren't checked against measurements. They leave out anharmonicity, expansion, the glass transition and the configurational entropy.", "heat_capacity_j_per_g_k": {"100 K": 0.296, "150 K": 0.458, "200 K": 0.584, "250 K": 0.674, "300 K": 0.737, "400 K": 0.813, "500 K": 0.855, "600 K": 0.881}, "vibrational_entropy_at_300_k_j_per_k_and_mole_of_atoms": 19.4, "zero_point_energy_mev_per_atom": 71.4}, "vibrations": {"method": "Our sums over the same harmonic r²SCAN+rVV10 modes and Allen–Feldman diffusivities of our DFT code, with the cells pooled. A participation ratio is 1 where all atoms share a mode's energy equally.", "known_error": "They weren't checked against measurements. In four cells of various glasses, VASP's wavenumbers agreed within about 5 cm⁻¹ (root mean square). So small a cell describes the lowest band poorly, and overstates a localised mode's participation ratio.", "columns": ["per cent of the modes", "their mean diffusivity in mm²/s", "per cent of the conductivity at 300 K", "their mean participation ratio at Γ", "per cent of the infrared intensity at Γ, by the Born charges of cells 2, 4 and 5"], "by_wavenumber_per_cm": {"0 to 100": [5.0, 1.198, 18.7, 0.48, 1.6], "100 to 200": [27.2, 0.516, 43.0, 0.53, 3.7], "200 to 300": [8.6, 0.702, 17.0, 0.43, 3.0], "300 to 400": [14.2, 0.339, 12.2, 0.45, 4.8], "400 to 500": [23.8, 0.141, 7.4, 0.38, 6.9], "500 to 600": [15.2, 0.052, 1.5, 0.19, 13.4], "600 to 700": [2.3, 0.007, 0.0, 0.03, 21.7], "700 to 800": [0.8, 0.003, 0.0, 0.02, 5.2], "800 to 900": [0.2, 0.0, 0.0, 0.02, 4.6], "1000 to 1100": [0.1, 0.0, 0.0, 0.01, 0.0], "1100 to 1200": [0.1, 0.045, 0.0, 0.01, 18.7], "1800 to 1900": [0.1, 0.0, 0.0, 0.01, 0.0], "1900 to 2000": [0.1, 0.0, 0.0, 0.01, 2.0], "2000 to 2100": [0.6, 0.0, 0.0, 0.01, 3.0], "2100 to 2200": [1.4, 0.001, 0.0, 0.01, 9.5], "2200 to 2300": [0.3, 0.0, 0.0, 0.01, 1.9]}}, "dielectric_response": {"method": "Perturbation theory in r²SCAN+rVV10 by our DFT code, on a shifted 2×2×2 mesh, with the ions' part from the harmonic modes at Γ. One soft mode can dominate that part in a cell, so these are medians over cells 2, 4 and 5.", "known_error": "These weren't checked against measurements, and defect levels in a quenched cell's gap can inflate them. In 16 cells the electronic constant was a median 7% above that of a method in VASP, and the static one 11%.", "electronic_dielectric_constant": 18.1, "static_dielectric_constant": 19.4, "mean_born_charges_e": {"H": -0.73, "Si": 0.06}}, "run_times": ["r²SCAN+rVV10 relaxation, perturbation theory and Allen–Feldman sums in our DFT code, 3 runs (103 to 104 atoms): 746 to 1,436 s each on 16 vCPUs (AMD EPYC).", "r²SCAN+rVV10 relaxation, perturbation theory with a field and Allen–Feldman sums in our DFT code, 3 runs (103 to 110 atoms): 884 to 1,916 s each on 16 vCPUs (AMD EPYC, Intel Xeon)."]}